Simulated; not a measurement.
{"formula": "InAlP2", "space_group": "P-4m2", "property": "thermal expansion", "method": {"name": "the quasi-harmonic approximation to first order (Grüneisen's relation), by finite displacements in r²SCAN", "program": "The DFT code for the forces and stresses, with our own scripts for the phonons and their sums", "known_error": "In our test of r²SCAN on 31 insulators without moments, mostly simple and all bonded in three dimensions, the mean coefficient near 300 K was typically 9% from the measured one, and nine in ten were within 20%, while the seven whose axes were compared, all uniaxial, were typically 1 × 10⁻⁶/K off along an axis and 4 at worst, which a crystal that expands more may exceed."}, "notes": ["The phonons are frozen waves at 8 special wavevectors, in supercells of up to 24 atoms, with the crystal pulled and pushed by up to 0.8%.", "The modes and the stiffness are kept as at 0 K, so above 300 K a real crystal's coefficient usually rises further than these do.", "The full quasi-harmonic approximation, which lets the crystal soften as it swells and here, as a simplification, takes each frequency as a straight line in the strain, tends to overshoot in insulators.", "The listed modes are at the volume of 0 K, and their Grüneisen parameters are for pressure from all sides. A single mode's is less sure than a group's, above all at a low frequency.", "Left out are defects, melting and other changes of phase, and any anharmonicity beyond the modes' shift with strain.", "A mean coefficient is over the directions, and at one temperature unless a range is named. The bulk moduli are Reuss's bound. Those at 0 and 300 K are the static lattice's at those temperatures' volumes, so they have only the softening that comes from swelling. The modes are grouped by frequency, and their Grüneisen parameters are weighted by heat capacity. Those, the thermal pressures and any compliances are at the volume of 0 K with zero-point motion, and the mean coefficient is the thermal pressure over three times the modulus there.", "Wavevectors q are in the reciprocal axes of the conventional cell.", "The remaining notes are on the crystal's structure and ground state.", "The gap in r²SCAN is typically 20 to 30% too narrow, by our tests."], "caution": "The crystal's structure or ground state is in some doubt; see the notes after the results.", "values": {"mean_linear_expansion_at_300_K_1e-6_per_K": 4.3, "expansion_by_axis_at_300_K_1e-6_per_K": {"a": 4.0, "b": 4.0, "c": 4.7}, "thermal_pressure_by_axis_at_300_K_MPa_per_K": {"a": 0.99, "b": 0.99, "c": 1.0}, "compliances_at_0_K_per_TPa": {"S11 + S12": 8.79, "S13": -4.6, "S33": 13.7}, "mean_linear_expansion_by_temperature_1e-6_per_K": {"100 K": 0.6, "200 K": 3.1, "300 K": 4.3, "400 K": 4.8, "500 K": 5.0, "700 K": 5.3, "1000 K": 5.4, "1300 K": 5.4}, "mean_linear_expansion_from_300_to_1000_K_1e-6_per_K": 5.1, "fully_quasi_harmonic_expansion_at_300_K_1e-6_per_K": 4.3, "mean_gruneisen_parameter_at_300_K": 0.64, "mean_frequency_by_third_of_the_modes_cm-1": {"lowest": 98, "middle": 275, "highest": 388}, "gruneisen_parameter_by_third_of_the_modes": {"lowest": -0.2, "middle": 1.0, "highest": 1.4}, "part_of_mean_expansion_by_third_of_the_modes_1e-6_per_K": {"lowest": -0.6, "middle": 2.1, "highest": 2.7}, "thermal_pressure_at_300_K_MPa_per_K": 0.99, "zero_point_swelling_percent_of_volume": 0.45, "volume_at_300_K_Å3_per_atom": 23.11, "density_at_300_K_g_per_cm3": 3.66, "static_bulk_modulus_GPa": 79, "bulk_modulus_at_0_K_GPa": 78, "bulk_modulus_at_300_K_GPa": 77, "heat_capacity_at_constant_pressure_at_300_K_J_per_K_mol_atoms": 21.7, "specific_heat_at_300_K_J_per_g_K": 0.425, "calculated_wavevectors": [{"at": "q = (1/6, 0, 0)", "percent_of_zone": 7.4, "modes_as_cm-1_and_gruneisen_parameter": [[36, -0.4], [51, 0.2], [75, 0.8], [111, -1.0], [145, 0.0], [250, 1.12], [314, 1.22], [320, 1.27], [347, 1.16], [394, 1.14], [408, 1.62], [442, 1.35]]}, {"at": "q = (1/6, 0, 1/3)", "percent_of_zone": 14.8, "modes_as_cm-1_and_gruneisen_parameter": [[59, -0.6], [64, -0.2], [102, 0.4], [112, -0.7], [162, 0.5], [225, 1.14], [313, 1.23], [318, 1.23], [349, 1.11], [400, 1.48], [407, 1.63], [436, 1.13]]}, {"at": "X", "percent_of_zone": 3.7, "modes_as_cm-1_and_gruneisen_parameter": [[69, -0.5], [102, 0.3], [120, 0.4], [121, -0.8], [216, 0.66], [246, 0.9], [311, 1.25], [326, 1.22], [354, 1.04], [380, 1.62], [405, 1.66], [412, 1.37]]}, {"at": "q = (1/2, 0, 1/3)", "percent_of_zone": 7.4, "modes_as_cm-1_and_gruneisen_parameter": [[62, -1.0], [77, -0.6], [94, -0.4], [110, -1.1], [227, 0.67], [265, 0.83], [312, 1.24], [340, 1.22], [345, 1.1], [388, 1.55], [397, 1.42], [409, 1.64]]}, {"at": "q = (1/3, 1/6, 0)", "percent_of_zone": 14.8, "modes_as_cm-1_and_gruneisen_parameter": [[75, -0.3], [86, -0.1], [105, 0.1], [158, -0.1], [203, 0.64], [245, 1.02], [314, 1.26], [323, 1.25], [352, 1.1], [377, 1.44], [397, 1.7], [429, 1.39]]}, {"at": "q = (1/3, 1/6, 1/3)", "percent_of_zone": 29.6, "modes_as_cm-1_and_gruneisen_parameter": [[76, -0.5], [80, -0.3], [101, -0.1], [153, -0.1], [210, 0.71], [246, 0.91], [314, 1.22], [325, 1.28], [349, 1.14], [380, 1.47], [397, 1.62], [423, 1.44]]}, {"at": "q = (1/2, 1/3, 0)", "percent_of_zone": 7.4, "modes_as_cm-1_and_gruneisen_parameter": [[79, -0.8], [93, -0.6], [98, -0.6], [167, -0.6], [260, 0.84], [268, 0.86], [328, 1.3], [328, 1.32], [344, 1.07], [379, 1.78], [386, 1.6], [406, 1.48]]}, {"at": "q = (1/2, 1/3, 1/3)", "percent_of_zone": 14.8, "modes_as_cm-1_and_gruneisen_parameter": [[82, -0.5], [107, -0.3], [107, 0.0], [180, -0.29], [248, 0.85], [268, 0.79], [312, 1.21], [327, 1.31], [355, 1.17], [376, 1.68], [382, 1.64], [406, 1.59]]}]}, "structure": {"cell": {"a": 4.017, "c": 5.693}, "sites": [["In", "1a", 0, 0, 0], ["Al", "1c", 0.5, 0.5, 0.5], ["P", "2g", 0, 0.5, 0.2725]], "relaxed_in": "r²SCAN", "starting_structure": "a calculated one, made by putting other elements into a structure from the Materials Project or the Crystallography Open Database and relaxing it with the learned potential PET-OMat"}, "ground_state": {"method": "r²SCAN", "program": "dft", "energy_above_hull_meV_per_atom": 14, "magnetic_order": "none"}, "notes_on_the_results": {"notes": ["As a check, a set that samples the zone more coarsely (4 special wavevectors, in supercells of up to 16 atoms) gives a mean coefficient of 4.3 × 10⁻⁶/K and a mean Grüneisen parameter of 0.64, both at 300 K. Along an axis the two sets' coefficients differ by up to 0.7 × 10⁻⁶/K. Both sets were chosen by the learned potentials PET-OMAD and PET-MAD, which give 3.3 and 4.8 × 10⁻⁶/K for the mean coefficient at 300 K, on structures that the potentials relaxed and DFT didn't.", "In the coarser set of wavevectors, the Grüneisen parameters of the groups of modes differ by up to 0.05, and their mean frequencies by up to 1%.", "Modes with a negative Grüneisen parameter cancel 16% of what the rest adds to the mean coefficient. In the coarser set that share is 16%.", "In DFT the crystal has no imaginary mode at the wavevectors that were calculated for these numbers, near the volume that zero-point motion gives it. It is stable throughout the zone in the learned potentials PET-OMAD, PET-MAD and PET-OMat, on structures that the potentials relaxed and DFT didn't.", "A separate calculation of its harmonic spectrum, by frozen waves, found no imaginary mode at its own wavevectors.", "The remaining notes are on the crystal's structure and ground state.", "Another structure of this formula, one from Alexandria in space group I-42d, lies 14 meV per atom below the crystal."]}, "run_times": {"this_property": ["The learned potential PET-OMAD, relaxation, and quasi-harmonic phonons in supercells (4-atom unit cell): 33 s on 4 vCPUs (AMD EPYC).", "The learned potential PET-MAD, relaxation, and quasi-harmonic phonons in supercells (4-atom unit cell): 51 s on 4 vCPUs (AMD EPYC).", "The learned potential PET-OMat, relaxation, and quasi-harmonic phonons in supercells (4-atom unit cell): 34 s on 4 vCPUs (AMD EPYC).", "r²SCAN single point (4 atoms, 256 k-points): 7 s on 4 vCPUs (Intel Xeon).", "r²SCAN single point, 27 runs: from 8 s (4 atoms, 256 k-points) to 32 s (8 atoms, 120 k-points) on 4 vCPUs (Intel Xeon), summing to 7.6 min.", "r²SCAN single point, 228 runs: from 8 s (16 atoms, 72 k-points) to 37 s (24 atoms, 48 k-points) on 16 vCPUs, summing to 80 min.", "Together these used 22 vCPU-hours."]}}